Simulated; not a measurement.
{"formula": "ScCo2", "space_group": "Fd-3m", "property": "relaxed structure and ground state", "method": {"name": "r²SCAN", "program": "ABINIT 10.8.3", "in_general": "The crystal is relaxed with density functional theory in ABINIT, a plane-wave PAW code, using r²SCAN, a meta-GGA functional, with spin. DFT starts from a learned potential's guess (PET-MAD or PET-OMat) where that lies near the starting structure, and from the starting structure too where the guess goes far. A few collinear magnetic orders are tried wherever a moment survives, and the relaxation keeps the starting symmetry unless such an order lowers it. All this is at 0 K, for perfectly ordered crystals, without zero-point energy, spin–orbit coupling, a Hubbard U or long-range dispersion forces. ABINIT's PAW files are the JTH set, which was made with PBE.", "caveats": ["In our tests r²SCAN made most magnetic metals' net moments too large, a few by over half. A weak moment can be several times too large, and even a large one may not be real.", "r²SCAN puts the magnetic metals Cr, Fe and Co too low in energy beside many of their compounds, so one that has been made can seem unstable, most of all where that element is among its competing phases. In our tests, the formation energies of CoSb, Co₂P, Zr₂Co, HfCo₂, FeGe, FeSi and Cr₃Si lay about 0.1 to 0.2 eV per atom above measured ones, but those of Pt's alloys with Cr or Fe (CrPt₃, FePt, FePt₃ and Fe₃Pt) lay about as far below."]}, "notes": ["r²SCAN puts the magnetic metals Cr, Fe and Co too low in energy beside many of their compounds, so one that has been made can seem unstable, most of all where that element is among its competing phases. In our tests, the formation energies of CoSb, Co₂P, Zr₂Co, HfCo₂, FeGe, FeSi and Cr₃Si lay about 0.1 to 0.2 eV per atom above measured ones, but those of Pt's alloys with Cr or Fe (CrPt₃, FePt, FePt₃ and Fe₃Pt) lay about as far below.", "In our tests r²SCAN made most magnetic metals' net moments too large, a few by over half. A weak moment can be several times too large, and even a large one may not be real."], "values": {"volume_Å3_per_atom": 13.7, "density_g_per_cm3": 6.58, "formation_energy_eV_per_atom": -0.276, "band_gap_eV": 0.0, "magnetic_order": "ferromagnetic", "net_spin_moment_μB_per_formula_unit": 2.16, "largest_atomic_spin_moment_μB": 1.56}, "structure": {"origin_choice": 2, "cell": {"a": 6.903}, "sites": [["Sc", "8a", 0.125, 0.125, 0.125], ["Co", "16d", 0.5, 0.5, 0.5]], "relaxed_in": "r²SCAN", "starting_structure": "a measured one from the Crystallography Open Database", "before_relaxation": {"space_group": "Fd-3m", "origin_choice": 2, "cell": {"a": 6.89}, "sites": [["Sc", "8a", 0.125, 0.125, 0.125], ["Co", "16d", 0.5, 0.5, 0.5]]}}, "measured": ["Measured at an unlisted temperature: a = 6.890 Å (Voprosy Teorii i Primeneniya Redkozem Metal., Akad. Nauk SSSR 1983, 153, 1964; COD 1524430). The relaxed volume is 0.6% larger."], "notes_on_the_results": {"notes": ["Relaxed ScCo₂: space group Fd-3m, 6 atoms in the primitive cell, 13.70 Å³ per atom, 6.58 g/cm³", "Neighbours: Sc has 12 Co at 2.86 Å and 4 Sc at 2.99 Å. Co has 6 Co at 2.44 Å and 6 Sc at 2.86 Å [icosahedron].", "Formation energy: −0.276 eV per atom, from hcp Sc (space group P6_3/mmc, ferromagnetic in r²SCAN, unlike the real metal; the moments lower it by about 40 meV per atom) and ferromagnetic fcc Co (space group Fm-3m, lower in r²SCAN than its usual form).", "Magnetism: ferromagnetic, with a net moment of 2.16 μB per formula unit (μ₀M = 0.613 T). The moments within atomic spheres, whose radii are about 0.4 of each atom's shortest bond and so grow with it, are Sc −0.43, Co 1.56 μB. The opposed moments on Sc are too small to count in the order's name, and over 0.5 μB they would make it ferrimagnetic.", "This is the lowest state found from six collinear starts (one more did not converge). On the structure relaxed from parallel spins, rougher runs with fewer k-points give the states these energies in meV per Co, by the share of Co–Co pairs that are opposed: parallel, 0; 2/3 at 2.44 Å (0.6 to 1.3 μB on Co), +185; no moments, +253. With each relaxed and with the full k-points, the best other state lies 132 meV per Co higher.", "Band gap (r²SCAN): none, so it is a metal. The density of states at the Fermi level, averaged over about 0.1 eV, is 1.00 per eV per atom. Its spin polarisation is 61%, in favour of the minority spin."]}, "run_times": {"this_calculation": ["ABINIT, r²SCAN single point, 10 runs: from 75 s (6 atoms, 7×7×7 k-mesh, light settings) to 20 min (12 atoms, 216 k-points, spin-polarised, light settings) on 16 vCPUs, summing to 79 min.", "The learned potential PET-OMat, finite-difference Hessian to precondition DFT's relaxation, 4 runs (6 atoms): 8 to 10 s each on 4 vCPUs, summing to 37 s.", "ABINIT, r²SCAN relaxation, 4 runs (6 atoms, spin-polarised): from 6.0 min (6×6×6 k-mesh, 3 steps) to 25 min (6×6×6 k-mesh, 4 steps) on 16 vCPUs (AMD EPYC), summing to 57 min.", "ABINIT, r²SCAN single point, unfinished (12 atoms, 256 k-points, spin-polarised, light settings): 8.0 h on 16 vCPUs (AMD EPYC).", "ABINIT, r²SCAN single point with band energies (6 atoms, 8×8×8 k-mesh, bands at 68 k-points, spin-polarised): 4.2 min on 16 vCPUs (AMD EPYC).", "Together these used 166 vCPU-hours."]}}